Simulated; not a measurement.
{"formula": "CaCu2O4", "space_group": "I4_1/amd", "property": "relaxed structure and formation energy", "method": {"name": "r²SCAN", "program": "dft", "known_error": "On oxides and halides in our tests, it missed measured formation enthalpies by 0.07 eV per atom and volumes by 1% on average."}, "notes": ["A learned potential took the relaxation's first steps, and DFT finished it. No distortion of lower symmetry was looked for, except any that an order of spins or orbitals brings, so the crystal may be unstable against one.", "The hull is built from a list of measured and predicted phases of these elements, in the same method. Most of those were relaxed by a learned potential and then loosely by DFT, which in a few left the potential's cell as it was.", "In our tests the cohesive energies of 22 transition metals missed by 0.4 eV per atom on average, and a compound carries its elements' errors in proportion.", "The formation energy is relative to fcc Ca, fcc Cu and O₂ molecules.", "The relaxed crystal is itself among the listed phases, one from the Materials Project.", "In our tests on oxides and fluorides of Cu or Ag that is beyond divalent, the gap in r²SCAN was typically 45 to 65% narrower than HSE06's, which may itself be too wide."], "caution": "Some of these results are doubtful; see the notes after them.", "structure": {"origin_choice": 2, "cell": {"a": 5.433, "c": 12.375}, "sites": [["Ca", "4a", 0, 0.75, 0.125], ["Cu", "8d", 0, 0, 0.5], ["O", "16h", 0, 0.0276, 0.2599]], "relaxed_in": "r²SCAN", "before_relaxation": {"source": "a calculated one from the Materials Project", "space_group": "I4_1/amd", "origin_choice": 2, "cell": {"a": 5.533, "c": 12.801}, "sites": [["Ca", "4a", 0, 0.75, 0.125], ["Cu", "8d", 0, 0, 0.5], ["O", "16h", 0, 0.0294, 0.2546]]}}, "values": {"formation_energy_eV_per_atom": -1.364, "energy_above_hull_meV_per_atom": 138, "cohesive_energy_eV_per_atom": 4.4, "band_gap_eV": 0.9, "gap_is_direct": false, "least_direct_gap_eV": 1.38, "density_g_per_cm3": 4.2, "volume_Å3_per_atom": 13.05, "magnetic_order": "none", "dimensions_of_bonding": 3, "is_polar": false, "nearest_neighbours_Å": {"Cu–O": 1.82, "Ca–O": 2.25}, "neighbours": {"Ca": "4 O at 2.25 Å [CaO₄, with angles of 84 and 123°]", "Cu": "4 O at 1.82 Å [CuO₄ square, angles 83 to 97°]", "O": "2 Cu at 1.82 Å (96° apart) and 1 Ca at 2.25 Å"}, "shortest_distances_of_other_pairs_Å": {"Cu–Cu": 2.72, "Ca–Cu": 3.41}, "lowest_mixture_of_other_formulas": [{"formula": "Ca2Cu2O5", "space_group": "Pna2_1", "share_of_atoms": 0.643, "formation_energy_eV_per_atom": -1.87, "structure_is_from": "the Materials Project"}, {"formula": "Cu3O4", "space_group": "P2_1/c", "share_of_atoms": 0.333, "formation_energy_eV_per_atom": -0.668, "structure_is_by_analogy": true}, {"formula": "O2", "space_group": "C2/m", "share_of_atoms": 0.024, "formation_energy_eV_per_atom": -0.028, "structure_is_from": "the Materials Project"}], "energy_above_that_mixture_meV_per_atom": 61}, "notes_on_the_results": {"notes": ["In a separate calculation of its elastic constants at 0 K, a strain lowered the structure's energy, so it came out mechanically unstable. These values are for it undistorted.", "The crystal lies 138 meV per atom above another structure of this formula, one from the Materials Project in space group I4_1/a. That structure has a formation energy of −1.502 eV per atom and 10.9 Å³ per atom, and is listed with 14 atoms in its primitive cell. On its own mesh of k-points, that structure's gap is 1.0 eV in r²SCAN (a full calculation, which looks between those k-points, may find it up to 1 eV narrower, or closed).", "No moments survive from a start with parallel spins.", "The band gap is indirect, from Γ to the zone-boundary point k = (0.5, 0.5, 0.5). The least direct gap lies at a point near k = (0.5, 0.4, 0.5). Here k is in the reciprocal axes of the conventional cell."]}, "run_times": {"relaxation_and_ground_state": ["The learned potential PET-MAD, first guess at the structure, which DFT may not use (14 atoms): 13 s on 4 vCPUs (Intel Xeon).", "r²SCAN single point, 3 runs (14 atoms): from 7 s (200 k-points) to 12 s (75 k-points, spin-polarised) on 4 vCPUs (AMD EPYC), summing to 27 s.", "r²SCAN relaxation (14 atoms, 147 k-points, 6 steps): 9 s on 16 vCPUs (AMD EPYC).", "r²SCAN single point with band energies, 2 runs (14 atoms, 147 k-points): 7 s (bands at 22 k-points) and 12 s (bands at 71 k-points) on 4 vCPUs (AMD EPYC).", "Together these used 6.3 vCPU-minutes."]}}